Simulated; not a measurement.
{"formula": "Li2CaSiSe4", "space_group": "I-42m", "property": "refractive index and optical absorption", "method": {"name": "r²SCAN by independent particles, moved to HSE06's gap, without excitons, local fields, phonons or spin–orbit coupling", "program": "dft", "known_error": "In our tests on 54 crystals with direct gaps over 1.2 eV, it missed the refractive index measured below the gap by 3% on average, while Abbe numbers were about a quarter too high, and absorption near the edge was often only half the measured."}, "notes": ["The onsets share the error of HSE06's gap. In our tests on 150 semiconductors to which it gave 1 to 4 eV, HSE06 missed the measured gap by 0.3 eV on average, and was up to about 1 eV too narrow in ionic ones.", "Coordinates of k are in the reciprocal axes of the conventional cell.", "The remaining notes are on the crystal's structure and ground state.", "The gap in r²SCAN is typically 20 to 30% too narrow, by our tests."], "structure": {"cell": {"a": 6.824, "c": 7.75}, "sites": [["Li", "4d", 0, 0.5, 0.25], ["Ca", "2a", 0, 0, 0], ["Si", "2b", 0, 0, 0.5], ["Se", "8i", 0.1938, 0.1938, 0.3333]], "relaxed_in": "r²SCAN", "starting_structure": "a calculated one, made by putting other elements into a structure from the Materials Project or the Crystallography Open Database and relaxing it with the learned potential PET-OMat"}, "values": {"refractive_index_at_long_wavelengths": 2.3, "electronic_permittivity": 5.31, "refractive_index_at_589_nm": 2.42, "refractive_index_at_589_nm_by_polarisation": {"across c": 2.43, "along c": 2.39}, "birefringence_at_long_wavelengths": 0.027, "birefringence_at_589_nm": 0.033, "abbe_number": null, "onset_of_direct_absorption_at_1_per_μm_eV": 3.86, "onset_above_band_gap_eV": 1.12, "onset_of_direct_absorption_at_10_per_μm_eV": 4.29, "direct_absorption_at_589_nm_per_μm": 0, "efficiency_of_an_ideal_solar_cell_0.5_μm_thick_by_direct_absorption_percent": 0.8}, "ground_state": {"method": "r²SCAN", "program": "dft", "energy_above_hull_meV_per_atom": 17, "magnetic_order": "none"}, "notes_on_the_results": {"notes": ["Every transition is moved up by 0.47 eV, which makes the least direct gap 2.74 eV, as in HSE06. That is also its band gap.", "The transition across r²SCAN's least direct gap, at the zone-boundary point k = (0, 0, 1), is forbidden or nearly so: its Kane energy 2|p|²/m is under 0.01 eV. The first transition at that point whose mean Kane energy is 1 eV or more lies 1.79 eV higher.", "Direct absorption that is under 1 per μm, but can still matter in a thick piece, begins at the least direct gap of 2.74 eV.", "Some polarisation reaches 1 per μm at 3.78 eV, and at 4.06 eV all of them do, a spread of 0.28 eV. By axis, it is first reached at 3.78 eV across c and 4.06 eV along c.", "Up to 10 eV, the mean ε₂, smoothed by 0.1 eV, has peaks of 9.8 at 5.9 eV and 9.4 at 7.1 eV.", "The mean index rises by 0.0879 from 656 to 486 nm, for an Abbe number of 16.1, which doesn't count, since the crystal absorbs at or near those wavelengths.", "Sunlight (AM1.5G) offers 3.6 mA/cm² above the band gap of 2.74 eV, of which a film 500 nm thick on a mirror, with no reflection at its front, absorbs 0.3. With only the radiative loss of a perfect absorber with that gap, a film's efficiency would be 0.8%."]}, "run_times": {"this_property": ["HSE06 single point with band energies (8 atoms, 75 k-points, bands at 1 k-point): 12 s on 16 vCPUs (Intel Xeon 6975P-C).", "r²SCAN single point with independent-particle optics (8 atoms, 5×5×5 k-mesh, 82 bands, k·p interpolation between the k-points): 35 s on 4 vCPUs (Intel Xeon).", "r²SCAN single point with independent-particle optics (8 atoms, 5×5×5 k-mesh, 1 k-point for the optics, 19 empty bands): 13 s on 4 vCPUs (Intel Xeon).", "Together these used 6.4 vCPU-minutes."]}}